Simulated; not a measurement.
{"formula": "YAgCl4", "space_group": "P2/m", "property": "relaxed structure and formation energy", "method": {"name": "r²SCAN+rVV10", "program": "dft", "known_error": "On layered crystals in our tests, it missed measured formation enthalpies by 0.08 eV per atom and volumes by 1.9% on average. Its competing phases and elements may have used any of our builds. Put on one zero, their energies agreed within 0.13 meV per atom in nine of ten, but about one magnetic run in fifty ended in another state."}, "notes": ["DFT took every step of the relaxation. No distortion of lower symmetry was looked for, except any that an order of spins or orbitals brings, so the crystal may be unstable against one.", "The hull is built from a list of measured and predicted phases of these elements, in the same method. Most of those were relaxed by a learned potential and then loosely by DFT, which in a few left the potential's cell as it was.", "In our tests the cohesive energies of 22 transition metals missed by 0.4 eV per atom on average, and a compound carries its elements' errors in proportion.", "A label such as Cl1 counts that element's sites, in the structure's order.", "Our list of phases has no other structure of this formula, so none was compared.", "r²SCAN+rVV10 puts Cu's and Ag's filled d levels too high, so such a compound's gap is typically 1 to 2 eV too narrow, and can close."], "caution": "Some of these results are doubtful; see the notes after them.", "values": {"formation_energy_eV_per_atom": -1.979, "energy_above_hull_meV_per_atom": 49, "cohesive_energy_eV_per_atom": 4.11, "band_gap_eV": 2.97, "gap_is_direct": true, "least_direct_gap_eV": 2.97, "density_g_per_cm3": 3.55, "volume_Å3_per_atom": 26.38, "magnetic_order": "none", "dimensions_of_bonding": 2, "is_polar": false, "nearest_neighbours_Å": {"Y–Cl": 2.61, "Ag–Cl": 2.7}, "neighbours": {"Ag": "6 Cl (4 at 2.70 and 2 at 2.89 Å) [AgCl₆ octahedron, angles 84 to 96°]", "Y": "6 Cl (2 at 2.61 and 4 at 2.67 Å) [YCl₆ octahedron, angles 84 to 96°]", "Cl1": "2 Y at 2.67 Å and 1 Ag at 2.89 Å", "Cl2": "1 Y at 2.61 Å and 2 Ag at 2.70 Å"}, "shortest_distances_of_other_pairs_Å": {"Ag–Y": 3.93, "Ag–Ag": 3.98, "Y–Y": 3.98}, "lowest_mixture_of_other_formulas": [{"formula": "YCl3", "space_group": "Cmcm", "share_of_atoms": 0.667, "formation_energy_eV_per_atom": -2.705, "structure_is_from": "our own calculations"}, {"formula": "AgCl", "space_group": "Fm-3m", "share_of_atoms": 0.333, "formation_energy_eV_per_atom": -0.673, "structure_is_from": "the Materials Project"}], "energy_above_that_mixture_meV_per_atom": 49, "lower_form_from_a_second_start": {"space_group": "P2/m", "cell": {"a": 6.217, "b": 3.982, "c": 6.899, "beta": 112.77}, "sites": [["Ag", "1a", 0, 0, 0], ["Y", "1f", 0, 0.5, 0.5], ["Cl", "2m", 0.266, 0, 0.7274], ["Cl", "2n", 0.2335, 0.5, 0.2569]]}}, "structure": {"cell": {"a": 5.88, "b": 3.981, "c": 6.778, "beta": 94.29}, "sites": [["Ag", "1a", 0, 0, 0], ["Y", "1f", 0, 0.5, 0.5], ["Cl", "2m", 0.2591, 0, 0.6547], ["Cl", "2n", 0.2377, 0.5, 0.1898]], "relaxed_in": "r²SCAN+rVV10", "before_relaxation": {"source": "a calculated one from the Alexandria database", "space_group": "P2/m", "cell": {"a": 6.535, "b": 4.008, "c": 7.25, "beta": 98.48}, "sites": [["Ag", "1a", 0, 0, 0], ["Y", "1f", 0, 0.5, 0.5], ["Cl", "2m", 0.2432, 0, 0.6508], ["Cl", "2n", 0.1949, 0.5, 0.2063]]}}, "notes_on_the_results": {"notes": ["Through its 6 Cl, Ag shares edges with 2 Ag and 4 Y. Through its 6 Cl, Y shares edges with 4 Ag and 2 Y.", "The strongest bonds, judged by their lengths, form layers, and the shortest contact between those is Cl–Cl at 3.65 Å.", "Started from a learned potential's guess instead, DFT relaxes the crystal into another form, with space group P2/m and 26.25 Å³ per atom, which is 3 meV per atom lower.", "Neighbours in that form: Ag has 6 Cl (4 at 2.69 and 2 at 2.95 Å) [AgCl₆ octahedron, angles 83 to 97°]. Y has 6 Cl (2 at 2.61 and 4 at 2.67 Å) [YCl₆ octahedron, angles 84 to 96°]. Cl1 has 2 Y at 2.67 Å (96° apart) and 1 Ag at 2.95 Å. Cl2 has 1 Y at 2.61 Å and 2 Ag at 2.69 Å. The shortest Ag–Ag distance is 3.98 Å, Y–Y 3.98 Å and Ag–Y 3.98 Å.", "In that form the strongest bonds, judged by their lengths, form layers, and the shortest contact between those is Cl–Cl at 3.66 Å.", "The other values and the later notes are of the crystal, and not of that form.", "The formation energy is relative to fcc Ag, hcp Y (ferromagnetic in r²SCAN+rVV10, unlike the real metal; the moments lower that metal by about 40 meV per Y atom) and Cl₂ molecules.", "The YCl₃ in the mixture lies 29 meV per atom below a measured form, which is in space group C2/m (COD 1528118).", "No moments survive from a start with parallel spins.", "The band gap is direct, at the zone-boundary point k = (0, 0, 0.5). Here k is in the reciprocal axes of the conventional cell."]}, "run_times": {"relaxation_and_ground_state": ["The learned potential PET-MAD, first guess at the structure, which DFT may not use (6 atoms): 23 s on 4 vCPUs (Intel Xeon).", "r²SCAN+rVV10 single point, 2 runs (6 atoms, 54 k-points, spin-polarised): 8 to 9 s each on 4 vCPUs (Intel Xeon).", "r²SCAN+rVV10 relaxation, 4 runs (6 atoms): from 7 s (60 k-points, 4 steps) to 11 s (54 k-points, 8 steps) on 4 vCPUs (Intel Xeon), summing to 35 s.", "r²SCAN+rVV10 relaxation, 2 runs (6 atoms, 240 k-points, 2 steps): 4 to 5 s each on 16 vCPUs (Intel Xeon).", "r²SCAN+rVV10 single point with band energies, 3 runs (6 atoms, 60 k-points): from 5 s (bands at 10 k-points) to 9 s (bands at 135 k-points) on 4 vCPUs (Intel Xeon), summing to 21 s.", "Together these used 8.8 vCPU-minutes."]}}